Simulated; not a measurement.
{"formula": "BaAgBi", "space_group": "P6_3/mmc", "property": "optical response and colour of a metal", "method": {"name": "r²SCAN+rVV10", "program": "dft", "known_error": "In our tests on 21 metals, its reflectance near 633 nm missed the measured one by 4 percentage points in the median, but by 19 to 28 in copper, TiN and AuAl₂, and in an earlier test by 38 in VN."}, "notes": ["The spectrum is that of independent particles, without local fields or spin–orbit coupling. The free electrons' damping isn't calculated, but taken as 0.1 eV. The transitions between bands are smeared by 0.1 eV, and their lifetimes, which would smooth peaks and dips, are left out.", "A reflectance is a flat surface's at normal incidence, and the colour is that of its mirror reflection in daylight. They and ε are means over polarisations. The film is free-standing and has that mean ε, and the sunlight is AM1.5G. The sphere is far smaller than the wavelength, and a value for a range is a mean over photon energy.", "r²SCAN+rVV10 puts the filled d bands of Ag too high, so any transitions from them begin too low, in a true metal by some tenths of an eV."], "caution": "Some of these results are doubtful; see the notes after them.", "structure": {"cell": {"a": 4.956, "c": 9.223}, "sites": [["Ba", "2a", 0, 0, 0], ["Ag", "2c", "1/3", "2/3", 0.25], ["Bi", "2d", "1/3", "2/3", 0.75]], "relaxed_in": "r²SCAN+rVV10", "starting_structure": "a measured one from the Crystallography Open Database"}, "values": {"unscreened_plasma_energy_of_free_electrons_eV": null, "polarisation_of_plasmon_and_onset": "none, as they are those of the mean ε", "lowest_plasmon_eV": null, "interband_onset_eV": null, "reflectance_percent": {"450 nm": 42, "550 nm": 55, "633 nm": 51, "650 nm": 50}, "permittivity_at_633_nm": {"ε1": 17, "ε2": 21}, "interband_ε2": {"0.5 eV": 4.7, "0.75 eV": 4.8, "1 eV": 5.7, "1.25 eV": 7.5, "1.5 eV": 7.3, "2 eV": 22, "3 eV": 9.9, "5 eV": 5.7}, "colour_CIELAB": {"L*": 78, "a*": -5, "b*": 11, "C*": 12}, "sunlight_absorbed_by_an_opaque_piece_percent": 56, "daylight_through_a_10_nm_film_percent": 20, "width_of_hyperbolic_range_eV": 0.0, "absorption_of_a_small_sphere_in_water_um2_per_um3": {"400 to 700 nm": 15, "700 to 1350 nm": 1.7}, "mean_interband_ε2_from_800_to_2500_nm": 6.0}, "ground_state": {"method": "r²SCAN+rVV10", "program": "dft", "energy_above_hull_meV_per_atom": 0, "magnetic_order": "none"}, "notes_on_the_results": {"notes": ["In this method it is a semimetal, whose few free carriers depend on how the Fermi level is smeared. Their plasma energy comes out about 0.3 eV (0.3 across c and 0.1 along c), which is too rough to count as a value, and the plasmon gets none either.", "Up to 8 eV, the mean ε₂ of the transitions between bands has a local peak of 26 at 2.1 eV. It is already over 1 at 0.3 eV, the lowest energy that is looked at, so no onset is given.", "At 633 nm, depending on the polarisation, it reflects 53% across c and 47% along c, a contrast of 6 points.", "The absorption of a small sphere of it in water has no strong, clear peak between 0.5 and 5 eV, but rises to 79 μm² per μm³ by 5 eV. The sphere's plasmon needs ε₁ near −3.5 and a small ε₂.", "From 3.66 eV to 4.60 eV, ε₁ is negative for one polarisation and positive for another, and that is the widest of several such stretches. But to count as hyperbolic it has to be larger in size than ε₂ in both, and no such range is 0.05 eV wide. Within that stretch it comes nearest at 4.40 eV, where ε is −1.5 + 8.3i across c and 1.6 + 8.8i along c.", "The remaining notes are on the crystal's structure and ground state.", "The ground state's bands, in r²SCAN+rVV10, touch or overlap only slightly, and that functional can close a real gap."]}, "run_times": {"this_property": ["r²SCAN+rVV10 single point with independent-particle optics (6 atoms, 405 k-points, 63 empty bands): 43 min on 4 vCPUs (AMD EPYC)."]}}